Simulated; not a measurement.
{"formula": "Tl6MnBr8", "space_group": "Fm-3m", "property": "orbital make-up of the electronic states", "method": {"name": "r²SCAN+U+rVV10 (U = 1.7 eV on Mn), with Löwdin's projections of the states", "program": "our DFT code", "known_error": "In our tests on eleven compounds of Cr to Ni, VASP's U, which acts on other orbitals than our DFT code's, gave the d states 1 to 9 points more of the valence edge, in one made the lowest empty state another band's, and moved the d states' centre up by up to 0.4 eV and the anion's p down by up to 0.6 in the five where those were compared, while another choice of orbitals often changes a share by 10 to 60% of itself."}, "notes": ["Our DFT code projects the states on free atoms' orbitals, made orthogonal by Löwdin's method, and our own script averages over energy, so counts and shares are approximate.", "A shell's centre is the mean energy of the middle 80% of its filled states, over all its element's atoms, and its marks are the means around their 10% and 90% points. Its count includes its share of the bonds, so a formally empty shell has one too.", "Energies are from the valence-band top, and states are counted down to −12 eV, or −17 for Tl 6s, Tl 6p and Br 4p. A shell may have gaps between its marks, so its centre is a mean and needn't be a level. Weight in a distant band can pull a mark far out, and the centre too.", "The U lowers the filled states of the shell that it acts on and raises the empty ones, so these figures depend on its size.", "The shares of the highest filled and the lowest empty state are means over any states that are degenerate with them. Those within 0.3 eV can differ, since a flatter band nearby can outweigh that state.", "The rest of the states lies in shells that aren't named, such as most elements' outer s, or in no orbital, as between the atoms. Most metals' empty p shells aren't projected on, so their neighbours' counts and shares take in part of that weight.", "These states are calculated without spin–orbit coupling, which would split Br 4p and Tl 6p.", "The remaining notes are on the crystal's structure and ground state.", "In our tests on five chlorides and bromides, the gap in r²SCAN with a U was up to 1.5 eV too narrow.", "With spin–orbit coupling a gap in r²SCAN+U+rVV10 is usually too narrow, so it needn't be nearer the real one than the gap without.", "r²SCAN+U+rVV10 can choose the wrong magnetic order, or give one to a crystal that really has none."], "caution": "The crystal's structure or ground state is in some doubt; see the notes after the results.", "structure": {"cell": {"a": 13.055}, "sites": [["Tl", "24d", 0, 0.25, 0.25], ["Mn", "4a", 0, 0, 0], ["Br", "8c", 0.25, 0.25, 0.25], ["Br", "24e", 0.2095, 0, 0]], "relaxed_in": "r²SCAN+U+rVV10 (U = 1.7 eV on Mn)", "starting_structure": "a calculated one, made by putting other elements into a structure from the Materials Project or the Crystallography Open Database and relaxing it with the learned potential PET-OMat"}, "values": {"filled_shells": {"Tl 6s": {"electrons_per_atom": 1.9, "centre_eV": -3.76, "lower_mark_eV": -5.0, "upper_mark_eV": -0.5}, "Tl 6p": {"electrons_per_atom": 0.8, "centre_eV": null, "lower_mark_eV": null, "upper_mark_eV": -1.2}, "Mn 3d": {"electrons_per_atom": 5.2, "centre_eV": -3.49, "lower_mark_eV": -4.1, "upper_mark_eV": -1.4}, "Br 4p": {"electrons_per_atom": 5.4, "centre_eV": -1.99, "lower_mark_eV": -3.9, "upper_mark_eV": -0.7}}, "shares_within_0.3_eV_of_the_valence_band_top_percent": {"Br 4p": 63, "Tl 6s": 33, "Tl 6p": 2, "Mn 3d": 1, "the rest": 1}, "shares_within_0.3_eV_of_the_conduction_band_bottom_percent": {"Tl 6p": 82, "Br 4p": 2, "Tl 6s": 1, "the rest": 15}, "shares_of_the_highest_filled_state_percent": {"Br 4p": 61, "Tl 6s": 36, "Mn 3d": 2, "the rest": 1}, "shares_of_the_lowest_empty_state_percent": {"Tl 6p": 85, "the rest": 15}}, "ground_state": {"method": "r²SCAN+U+rVV10", "program": "our DFT code", "energy_above_hull_meV_per_atom": 55, "magnetic_order": "antiferromagnetic", "kind_of_order_is_decided_in_this_method": false}, "notes_on_the_results": {"notes": ["Part of Tl 6p lies far down, among the s bands, which pull its lower mark down to −14.3 eV, and can pull its centre too, which comes out at −4.17 eV, so neither is given as a value.", "The remaining notes are on the crystal's structure and ground state.", "The magnetic order is undecided, since the lowest states are too close to rank with confidence. The spins lie 9.2 Å or more apart and hardly couple, so they would be paramagnetic at all but the lowest temperatures.", "The gap depends on the order: in r²SCAN+U+rVV10 and on the same k-points, another state, with a net moment of 5.0 μB per formula unit, has a gap that is 0.06 eV narrower.", "The ground state's band edges weren't searched for again with spin–orbit coupling, so its gap with that may be too wide."]}, "run_times": {"this_property": ["Our DFT code, r²SCAN+U+rVV10 single point with density of states (30 atoms, 3×3×3 k-mesh, 180-point k-mesh for the density of states, spin-polarised): 2.1 min on 16 vCPUs (Intel Xeon)."]}}